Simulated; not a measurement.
{"formula": "C16H24N6O8", "space_group": "P-1", "property": "band gap", "method": {"name": "HSE06, without phonons or spin–orbit coupling, but for the values that name the coupling", "program": "dft", "known_error": "In our tests on crystals of molecules or rare-gas atoms, HSE06's gap was 2 to 4.6 eV narrower than our G₀W₀'s and 3.8 narrower than one measured band gap, though 0.3 above one edge of absorption."}, "notes": ["Coordinates of k are in the reciprocal axes of the conventional cell."], "values": {"band_gap_eV": 4.98, "gap_type": "indirect", "valence_top_at": "zone-boundary point k = (0.5, 0.5, 0.5)", "conduction_bottom_at": "zone-boundary point k = (0, 0, 0.5)", "least_direct_gap_eV": 5.02, "least_direct_gap_at": "zone-boundary point k = (0, 0, 0.5)", "band_gap_with_spin_orbit_eV": 4.98}, "structure": {"cell": {"a": 4.465, "b": 9.26, "c": 11.164, "alpha": 78.4, "beta": 84.73, "gamma": 87.23}, "sites": [["C", "2i", 0.052, 0.0938, 0.2569], ["C", "2i", 0.0872, 0.0209, 0.0491], ["C", "2i", 0.1196, 0.9438, 0.8435], ["C", "2i", 0.2458, 0.5228, 0.1227], ["C", "2i", 0.3021, 0.2582, 0.5573], ["C", "2i", 0.3938, 0.352, 0.64], ["C", "2i", 0.4044, 0.6765, 0.2711], ["C", "2i", 0.4169, 0.549, 0.2211], ["H", "2i", 0.0491, 0.3845, 0.9864], ["H", "2i", 0.0459, 0.8183, 0.5835], ["H", "2i", 0.12, 0.5469, 0.5858], ["H", "2i", 0.1981, 0.1862, 0.22], ["H", "2i", 0.1886, 0.0005, 0.301], ["H", "2i", 0.224, 0.1165, 0.0086], ["H", "2i", 0.2454, 0.9303, 0.0812], ["H", "2i", 0.2629, 0.0376, 0.8047], ["H", "2i", 0.2695, 0.8499, 0.8774], ["H", "2i", 0.2861, 0.9496, 0.5996], ["H", "2i", 0.2648, 0.7742, 0.2476], ["H", "2i", 0.2989, 0.7751, 0.6828], ["O", "2i", 0.0766, 0.6376, 0.0787], ["O", "2i", 0.105, 0.3113, 0.485], ["O", "2i", 0.2595, 0.4055, 0.0857], ["O", "2i", 0.4263, 0.1328, 0.5662], ["N", "2i", 0.16, 0.8614, 0.6455], ["N", "2i", 0.2769, 0.4897, 0.6413], ["N", "2i", 0.3873, 0.5526, 0.724]], "relaxed_in": "r²SCAN+rVV10", "starting_structure": "a measured one from the Crystallography Open Database"}, "ground_state": {"method": "r²SCAN+rVV10", "program": "dft", "energy_above_hull_meV_per_atom": 155, "band_gap_eV": 3.84, "magnetic_order": "none"}, "notes_on_the_results": {"notes": ["Spin–orbit coupling doesn't change the gap in r²SCAN on this structure, and so is taken not to change HSE06's."]}, "run_times": {"this_property": ["HSE06 single point with band energies (54 atoms, 12 k-points, bands at 4 k-points): 28 s on 16 vCPUs (Intel Xeon).", "r²SCAN single point, 2 runs (54 atoms): 6 s (24 k-points) and 23 s (96 k-points) on 16 vCPUs.", "r²SCAN single point with band energies, 2 runs (54 atoms, 24 k-points): 10 s (bands at 51 k-points) and 23 s (bands at 97 k-points) on 16 vCPUs (AMD EPYC).", "r²SCAN+SOC single point with band energies (54 atoms, 24 k-points, with a search for the band edges over many further k-points): 35 s on 16 vCPUs (Intel Xeon).", "Together these used 33 vCPU-minutes.", "Of these, the runs added for a study of the band edges with spin–orbit coupling (methods run: r²SCAN, r²SCAN+SOC) used 26 vCPU-minutes.", "A calculation may also rest on runs that weren't added for it."]}}